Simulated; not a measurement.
{"formula": "HgBeSe2", "space_group": "P-4m2", "property": "effective masses", "method": {"name": "r²SCAN without spin–orbit coupling or phonons, as the bare bands' conductivity masses, averaged over each edge's carriers at 300 K", "program": "The DFT code and BoltzTraP2 26.3.1", "known_error": "In our tests against HSE06 with spin–orbit coupling, r²SCAN's mean masses were 8% off for the electrons of 12 semiconductors and 13% off for the holes of nine, which were mostly too light."}, "notes": ["A carrier's mass is the harmonic mean over directions.", "The distance to the next band is the least at one k-point, among the states within 0.1 eV of the edge.", "Spin–orbit coupling on its heavy atoms can change the masses markedly.", "Spin–orbit coupling splits a degenerate valence top, and can make the holes' density-of-states mass lighter."], "caution": "The crystal's structure or ground state is in some doubt; see the notes after the results.", "values": {"electron_mass_mₑ": 0.12, "electron_masses_by_direction_mₑ": {"in the ab plane": 0.11, "along c": 0.18}, "electron_density_of_states_mass_mₑ": 0.12, "effective_density_of_conduction_states_at_300_K_per_cm3": 1e+18, "conduction_bottom_at": "Γ", "distance_to_the_next_conduction_band_eV": 2.38, "hole_mass_mₑ": 0.6, "hole_masses_by_direction_mₑ": {"in the ab plane": 0.59, "along c": 0.63}, "hole_density_of_states_mass_mₑ": 1.2, "effective_density_of_valence_states_at_300_K_per_cm3": 3.2e+19, "valence_top_at": "Γ", "distance_to_the_next_valence_band_eV": 0.0}, "structure": {"cell": {"a": 3.915, "c": 5.918}, "sites": [["Hg", "1a", 0, 0, 0], ["Be", "1c", 0.5, 0.5, 0.5], ["Se", "2g", 0, 0.5, 0.3015]], "relaxed_in": "r²SCAN", "starting_structure": "a calculated one from the Open Quantum Materials Database"}, "ground_state": {"method": "r²SCAN", "program": "dft", "energy_above_hull_meV_per_atom": 78, "magnetic_order": "none"}, "notes_on_the_results": {"notes": ["Two bands meet at the valence top.", "The remaining notes are on the crystal's structure and ground state.", "Without spin–orbit coupling, a narrow gap in r²SCAN of a compound of Sb, Te, Hg or Tl can be too wide as well as too narrow."]}, "run_times": {"this_property": ["r²SCAN single point with band energies, 6 runs (4 atoms, 256 k-points): from 9 s (bands at 72 k-points) to 13 s (bands at 320 k-points) on 4 vCPUs (AMD EPYC), summing to 68 s.", "BoltzTraP2, band interpolation and Boltzmann transport (4 atoms, 3 bands, 452 irreducible k-points): 33 s on 4 vCPUs (AMD EPYC).", "Together these used 6.7 vCPU-minutes."]}}